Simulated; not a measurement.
{"formula": "LiCuO", "space_group": "I4/mmm", "property": "point defect", "of": {"defect": "O vacancy"}, "method": {"name": "HSE06 supercell at one k-point, with the atoms held where r²SCAN left them after a search in PBEsol, and corrected for its size", "program": "VASP 6.6.1, with our DFT code for the band gap and the permittivities, and pydefect 0.10.1 for the correction", "known_error": "Seven anion vacancies' levels were 0.5 eV from measured ones on average."}, "notes": ["Charges from +2 to −2 were calculated, in a supercell of 96 atoms whose images lie 11.4 Å apart. There, at one mean-value k-point, away from Γ, VASP relaxed nine defect structures with PBEsol, and then, with r²SCAN, the best at each charge that the defect held. A relaxation stops, often at its first step in the second functional, once it is predicted to gain under 4 meV more in the first or 8 meV in the second, and that gain is counted. One that runs out of steps may have up to 50 meV left. The size correction (after Kumagai and Oba) uses a static permittivity of 6.4 to 8.6 by axis.", "The remaining notes are on the crystal's structure and ground state.", "r²SCAN puts Cu's and Ag's filled d levels too high, so such a compound's gap is typically 0.8 to 1.5 eV too narrow, and can close."], "structure": {"cell": {"a": 8.394, "c": 3.824}, "sites": [["Li", "8i", 0.3518, 0, 0], ["Cu", "8h", 0.3412, 0.3412, 0], ["O", "8j", 0.1904, 0.5, 0]], "relaxed_in": "r²SCAN", "starting_structure": "a measured one from the Crystallography Open Database"}, "values": {"host_band_gap_eV": 2.29, "stable_charges": [0], "transition_levels": []}, "ground_state": {"method": "r²SCAN", "program": "our DFT code", "energy_above_hull_meV_per_atom": 0, "magnetic_order": "none"}, "notes_on_the_results": {"notes": ["VASP then ran HSE06 on two of the defect's structures and on the perfect cell, with the atoms held. Those are the states that were stable in r²SCAN or might become so, and the hybrid hasn't tested any other charge. The valence-band top is the perfect cell's highest level, moved by r²SCAN's step from its k-point to the true top, and the gap of 2.3 eV is HSE06's by our DFT code.", "The defect is neutral at every Fermi level, with no level found in the gap. No positive state was found to be stable in the gap. No negative state was found to be stable in the gap (though the crossing (0/−1) lies only 0.32 eV inside the conduction band).", "Counting from the valence-band top, the study from r²SCAN's energies, in the same gap, has no level in the gap.", "At a charge of 0, its 2 nearest Cu (at first 1.84 Å away) move about 0.1 Å inwards, and its 4 nearest Li (at first 1.94 to 2.03 Å away) move about 0.1 Å outwards."]}, "run_times": {"this_property": ["Our DFT code, r²SCAN single point (12 atoms, 81 k-points): 9 s on 4 vCPUs (AMD EPYC).", "Our DFT code, HSE06 single point with band energies (12 atoms, 192 k-points, bands at 2 k-points): 51 s on 16 vCPUs (AMD EPYC).", "Our DFT code, r²SCAN single point with band energies (12 atoms, 192 k-points, bands at 4 k-points): 8 s on 4 vCPUs (AMD EPYC).", "Our DFT code, r²SCAN DFPT Γ-point phonons, permittivity and Born charges with their ground state (12 atoms, 160 k-points, further k-points of its own for the field's response): 24 s on 16 vCPUs (AMD EPYC).", "pydefect, finite-size charge corrections, 9 runs: 2 to 3 s each on 4 vCPUs, summing to 20 s.", "Its runs, timed or not, include those on the perfect crystal, and the semilocal search for the defect's structures."]}}